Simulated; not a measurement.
{"reaction": "W(CO)5 → W(CO)4 + CO", "what": "Loss of CO from pentacarbonyltungsten as a neutral molecule, in the gas", "ligands": {"CO": "carbonyl"}, "about": "Each species is calculated as one uncharged molecule in vacuum, in its lowest form found, whatever its form in a real solid, liquid or vapour. Molecules are chosen to fill series, and some have never been made.", "series": ["Loss of CO from M(CO)5 as a neutral molecule, in the gas", "Loss of CO from W(CO)ₙ as a neutral molecule, in the gas"], "method": {"program": "The DFT code, in Gaussian basis sets, with all electrons and scalar relativity (X2C).", "structures": "Shapes, conformers and spins were searched with the learned potential OrbMol-v2. The lowest few of each spin were then relaxed in PBE0-D3(BJ), which also gave the harmonic vibrations. That used x2c-TZVPPall on C and H, and the energies' basis on other atoms.", "energies": "Single points on those structures, each with a search for lower electronic states, in x2c-TZVPPall (quadruple zeta from K on) with added diffuse functions, and with no counterpoise correction. Open shells are unrestricted, and so is a singlet where that lowers it. Each species has the spin that is lowest in ωB97M-V, which is the main method. ωB97M(2) is a double hybrid. Its second-order term can fail badly for a partly filled d shell, above all in the first row.", "CCSD(T)": "On restricted Hartree–Fock orbitals, in x2c-TZVPPall, plus MP2's change on going to x2c-QZVPPall with added diffuse functions. Hf to Hg instead have cc-pwCVTZ-PP and cc-pwCVQZ-PP, with core potentials. The valence is correlated, with any shells just under it, and the rest is frozen. It isn't extrapolated to a complete basis.", "thermal_terms": "An ideal gas at 1 bar, of rigid rotors with PBE0-D3(BJ)'s unscaled harmonic vibrations. The entropy of modes under about 100 cm⁻¹ is damped by Grimme's formula. Only one conformer counts, so entropies and free energies of floppy molecules are rough. All the methods share these terms, and the spin–orbit shift.", "charges_and_bond_orders": "Intrinsic charges and spin populations come from the DFT code's own form of intrinsic atomic orbitals, and bond orders are Wiberg–Mayer indices in similar orbitals.", "spin_orbit_coupling": "Its shift is that of self-consistent two-component PBE0, in a triple-zeta basis with spin–orbit core potentials on heavy atoms. A light degenerate radical has its first-order lowering instead, and a free F, Cl or Br atom has its hydride's shift plus that lowering (an atom's from the DFT code's built-in PBE atom)."}, "check_against_measurements": "On 25 measured binding enthalpies of neutral ligands (mostly CO on transition metals, and amines and ethers on group 13), ωB97M-V is off by a mean of 13 kJ/mol (12%), and misses the marks that were set beforehand. Its changes between like molecules are 52% off, and 23 of the 27 clear ones have the right sign. The other methods' mean errors are PBE0-D3(BJ) 14% (a miss), r²SCAN-D4 17% (a miss), ωB97M(2) 27% (a miss), CCSD(T) 9.9% on 18. CCSD(T)'s leaves out 2 cases with a free Cu atom or opposed spins, withheld by a rule made after this check showed that such values can be far off.", "check_of_the_search": "Of 139 random reactions that were searched again, with 2.5 times the effort and other random starts, 0 of 263 species and 2 of 32 saddles came out over 4 kJ/mol lower. The largest fall in a barrier was 41 kJ/mol (13%). The reaction enthalpies moved by a mean of 0.1 kJ/mol (0.04%). That leaves out 1 whose repeat hadn't ended.", "products_less_reactants": {"enthalpy_at_298_K_kJ_per_mol": {"ωB97M-V": 177.1, "PBE0-D3(BJ)": 195.9, "r²SCAN-D4": 200.3, "ωB97M(2)": 187.3, "CCSD(T)": 174.9}, "agreement": "The 5 values agree on its sign. They span 25 kJ/mol, or 14% of ωB97M-V's.", "its_parts_kJ_per_mol": {"ωB97M-V electronic energy": 183.2, "spin–orbit shift": -0.2, "PBE0-D3(BJ) zero-point energy": -7.9, "heating to 298 K": 2.0}, "PBE0-D3(BJ)_entropy_at_298_K_J_per_mol_K": 157, "ωB97M-V_Gibbs_energy_at_1_bar_kJ_per_mol": {"298 K": 130, "500 K": 97, "700 K": 64}, "D3(BJ)_dispersion's_part_of_PBE0's_value_kJ_per_mol": 8.4}, "the_broken_bond_in_PBE0-D3(BJ)": {"ligand": "CO", "distances_Å": {"W–C": 2.04}, "bond_order": 0.85, "relaxed_force_constant_N_per_m": 238, "ligand's_intrinsic_charge_e": -0.05, "ligand's_Bader_charge_e": -0.28, "electronic_energy_to_part_the_unrelaxed_fragments_kJ_per_mol": 222, "their_relaxation_afterwards_kJ_per_mol": {"the rest": -18, "the ligand": -2}}, "ceilings_on_the_rate": {"method": "A rough ceiling, as no path was searched: the equilibrium constant, times the rate at which the two products would rejoin if every collision of hard spheres 5 Å across did so, and at most kT/h. A barrier to rejoining, a change of spin or the need to line up makes the real rate lower, perhaps by powers of ten. It's the forward rate alone, in the high-pressure limit, so a small molecule at a reactor's pressure can be far slower, and a surface far faster. The rates aren't checked against measurements, and an error of 10 kJ/mol changes one 8-fold at 300 °C. The methods share their entropies, whose error can be tenfold too, and isn't in the spread.", "200 °C": {"log10_of_the_rate_per_s": {"ωB97M-V": -1.3, "PBE0-D3(BJ)": -3.4, "r²SCAN-D4": -3.9, "ωB97M(2)": -2.4, "CCSD(T)": -1.1}, "spread_across_methods_in_powers_of_ten": 2.8, "in_ωB97M-V": {"set_by": "the products' parting", "ΔH_kJ_per_mol": 176, "log10_of_the_prefactor_of_exp(−ΔH/RT)_per_s": 18.1}}, "300 °C": {"log10_of_the_rate_per_s": {"ωB97M-V": 2.1, "PBE0-D3(BJ)": 0.4, "r²SCAN-D4": 0.0, "ωB97M(2)": 1.2, "CCSD(T)": 2.3}, "spread_across_methods_in_powers_of_ten": 2.3, "in_ωB97M-V": {"set_by": "the products' parting", "ΔH_kJ_per_mol": 175, "log10_of_the_prefactor_of_exp(−ΔH/RT)_per_s": 18.0}}, "400 °C": {"log10_of_the_rate_per_s": {"ωB97M-V": 4.5, "PBE0-D3(BJ)": 3.0, "r²SCAN-D4": 2.7, "ωB97M(2)": 3.7, "CCSD(T)": 4.6}, "spread_across_methods_in_powers_of_ten": 2.0, "in_ωB97M-V": {"set_by": "the products' parting", "ΔH_kJ_per_mol": 174, "log10_of_the_prefactor_of_exp(−ΔH/RT)_per_s": 17.9}}}, "species": [{"species": "W(CO)5", "name": "pentacarbonyltungsten", "formula": "C5O5W", "spin": "singlet", "spins_tried": ["singlet", "triplet", "quintet"], "starts_relaxed": {"by the learned potential": 42, "by DFT, until clearly higher": 4}, "in_PBE0-D3(BJ)": {"bonds_to_the_centre": [{"ligand": "CO", "count": 4, "distances_Å": {"W–C": 2.04}, "bond_order": 0.85, "relaxed_force_constant_N_per_m": 238, "ligand's_intrinsic_charge_e": -0.05}, {"ligand": "CO", "count": 1, "distances_Å": {"W–C": 1.928}, "bond_order": 1.28, "relaxed_force_constant_N_per_m": 385, "ligand's_intrinsic_charge_e": -0.04}], "angles_degrees": {"C–W–C": [89, 90, 178, 179]}, "centre's_charge_e": {"intrinsic": 0.23, "Bader": 1.46}, "dipole_moment_D": 2.82, "highest_filled_level_eV": -6.98, "orbital_gap_eV": 3.47, "zero_point_energy_kJ_per_mol": 109.6, "entropy_at_298_K_J_per_mol_K": 443, "strongest_harmonic_infrared_bands_[cm⁻¹,km/mol]": [[397, 120], [589, 36], [621, 58], [2041, 1027], [2072, 4832]], "atoms_Å": "W 0.000 0.000 0.000; C 0.939 -1.096 -1.442; O 1.513 -1.698 -2.220; C -0.891 1.103 1.466; O -1.339 1.726 2.309; C 1.702 0.277 0.862; O 2.717 0.443 1.375; C -0.261 -1.689 1.114; O -0.358 -2.623 1.759; C 0.305 1.697 -1.091; O 0.524 2.650 -1.675"}}, {"species": "W(CO)4", "name": "tetracarbonyltungsten", "formula": "C4O4W", "spin": "singlet", "spins_tried": ["singlet", "triplet", "quintet"], "starts_relaxed": {"by the learned potential": 42, "by DFT, until clearly higher": 7}, "in_PBE0-D3(BJ)": {"bonds_to_the_centre": [{"ligand": "CO", "count": 2, "distances_Å": {"W–C": 1.912}, "bond_order": 1.35, "relaxed_force_constant_N_per_m": 403, "ligand's_intrinsic_charge_e": -0.06}, {"ligand": "CO", "count": 2, "distances_Å": {"W–C": 2.03}, "bond_order": 0.89, "relaxed_force_constant_N_per_m": 239, "ligand's_intrinsic_charge_e": -0.07}], "angles_degrees": {"C–W–C": [87, 88, 175]}, "centre's_charge_e": {"intrinsic": 0.26, "Bader": 1.35}, "dipole_moment_D": 4.75, "highest_filled_level_eV": -6.69, "orbital_gap_eV": 3.47, "zero_point_energy_kJ_per_mol": 88.3, "entropy_at_298_K_J_per_mol_K": 403, "strongest_harmonic_infrared_bands_[cm⁻¹,km/mol]": [[400, 62], [2007, 1354], [2040, 674], [2053, 2562], [2160, 47]], "atoms_Å": "W 0.000 0.000 0.000; C 0.460 1.427 -1.187; O 0.741 2.279 -1.909; C 1.900 0.062 0.712; O 2.999 0.104 1.019; C 0.606 -1.198 -1.361; O 0.973 -1.912 -2.187; C -1.835 -0.048 -0.866; O -2.821 -0.066 -1.442"}}, {"species": "CO", "name": "carbon monoxide", "formula": "CO", "smiles": "[C-]#[O+]", "spin": "singlet"}], "run_times": ["search over shapes, conformers and spins, with the learned potential OrbMol-v2, 3 runs (2 to 11 atoms): 11 to 158 s each on 4 vCPUs (AMD EPYC, Intel Xeon).", "PBE0-D3(BJ) relaxations and vibrations, in the DFT code, 2 runs (9 to 11 atoms): 1,379 to 1,600 s each on 8 vCPUs (AMD EPYC).", "single points in four functionals, with PBE0's charges and bond orders, in the DFT code, 2 runs (9 to 11 atoms): 186 to 277 s each on 8 vCPUs (AMD EPYC).", "PBE0-D3(BJ) relaxations and vibrations, in the DFT code (2 atoms): 6 s on 4 vCPUs (AMD EPYC).", "single points in four functionals, with PBE0's charges and bond orders, in the DFT code (2 atoms): 9 s on 4 vCPUs (AMD EPYC).", "PBE0 single points without and with spin–orbit coupling, in the DFT code (11 atoms): 8 s on 8 vCPUs (AMD EPYC).", "CCSD(T) in a triple-zeta basis, and MP2 in a quadruple-zeta one, in the DFT code, 2 runs (9 to 11 atoms): 294 to 418 s each on 16 vCPUs (AMD EPYC, Intel Xeon).", "PBE0 single points without and with spin–orbit coupling, in the DFT code, 2 runs (2 to 9 atoms): 3 to 17 s each on 4 vCPUs (AMD EPYC).", "CCSD(T) in a triple-zeta basis, and MP2 in a quadruple-zeta one, in the DFT code (2 atoms): 3 s on 4 vCPUs (AMD EPYC).", "PBE0-D3(BJ) single points of the two unrelaxed fragments, in the DFT code (9 atoms): 45 s on 4 vCPUs (AMD EPYC)."]}